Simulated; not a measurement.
{"formula": "K2BaMo2O8", "space_group": "R-3m", "property": "Seebeck coefficient against doping and temperature", "of": {"carriers": "holes"}, "method": {"name": "Boltzmann equation at a constant relaxation time, on r²SCAN's bands with spin–orbit coupling", "program": "The DFT code and BoltzTraP2 26.3.1", "known_error": "In our only tests with gaps over 1 eV in r²SCAN, on three oxides and TiCoSb, whose gaps reach 2.2 eV, it fell short of all 14 measured coefficients, typically by a third."}, "notes": ["BoltzTraP2 interpolated the bands from 45 k-points that symmetry leaves distinct, and misses further points near the edges by about 2 meV.", "Each mass is that of one parabolic band with as many holes and the same conductivity or Seebeck coefficient.", "The values without an axis are for grains of all orientations side by side.", "While one sign of carrier conducts, the coefficient depends on how the relaxation time changes with energy, and not on its length. The second set of values has scattering in proportion to the density of states, which in doped crystals missed measurements by more, nearly always falling short, and sometimes had the wrong sign.", "Doping only moves the Fermi level in the static crystal's bands, which is crude at 10²¹ per cm³. Phonon drag and polarons are left out, and whether the crystal can be so doped or so heated isn't calculated.", "The remaining notes are on the crystal's structure and ground state.", "In a wide-gap oxide of Ti, V, Nb, Ta, Mo or W, the gap in r²SCAN is typically 0 to 15% below the measured edge of absorption, by our tests."], "caution": "Some of these results are doubtful; see the notes after them.", "structure": {"cell": {"a": 5.999, "c": 21.411}, "sites": [["K", "6c", 0, 0, 0.1963], ["Ba", "3a", 0, 0, 0], ["Mo", "6c", 0, 0, 0.4041], ["O", "6c", 0, 0, 0.3217], ["O", "18h", 0.1613, 0.8387, 0.5694]], "relaxed_in": "r²SCAN", "starting_structure": "a calculated one from the Materials Cloud three-dimensional crystals database, as copied in the data set Massive Atomic Diversity"}, "values": {"net_doping_per_cm3": [1e+18, 1e+19, 1e+20, 1e+21], "seebeck_coefficient_microvolt_per_K": {"300 K": [718, 520, 324, 148], "600 K": [816, 618, 420, 228], "900 K": [868, 670, 472, 276]}, "seebeck_coefficient_with_scattering_by_density_of_states_microvolt_per_K": {"300 K": [655, 457, 260, 76], "600 K": [748, 550, 352, 159], "900 K": [809, 611, 413, 218]}, "seebeck_coefficient_by_axis_microvolt_per_K": {"a": {"300 K": [712, 513, 317, 137], "600 K": [802, 604, 406, 213], "900 K": [855, 657, 458, 262]}, "c": {"300 K": [807, 610, 418, 254], "600 K": [897, 698, 500, 302], "900 K": [922, 723, 525, 326]}}, "conductivity_over_relaxation_time_1e18_per_ohm_m_s": {"300 K": [0.0048, 0.048, 0.47, 3.9], "600 K": [0.0027, 0.027, 0.27, 2.5], "900 K": [0.0018, 0.018, 0.18, 1.7]}, "conductivity_over_relaxation_time_by_axis_1e18_per_ohm_m_s": {"a": {"300 K": [0.0066, 0.066, 0.65, 5.3], "600 K": [0.0035, 0.035, 0.34, 3.1], "900 K": [0.0021, 0.021, 0.21, 2.0]}, "c": {"300 K": [0.001, 0.01, 0.1, 1.1], "600 K": [0.0012, 0.012, 0.12, 1.3], "900 K": [0.0011, 0.011, 0.11, 1.1]}}, "fermi_level_below_the_valence_band_top_eV": {"300 K": [-0.16, -0.1, -0.04, 0.04], "600 K": [-0.39, -0.27, -0.15, -0.02], "900 K": [-0.64, -0.46, -0.28, -0.1]}, "conductivity_mass_in_electron_masses": {"300 K": [5.9, 5.9, 6.0, 7.2], "600 K": [10, 10, 10, 11], "900 K": [16, 16, 16, 17]}, "seebeck_mass_in_electron_masses": {"300 K": [5.7, 5.7, 5.7, 6.0], "600 K": [6.1, 6.1, 6.1, 6.1], "900 K": [6.1, 6.1, 6.1, 6.0]}, "highest_power_factor_over_relaxation_time_1e10_W_per_m_K2_s": {"300 K": 8.7, "600 K": 13, "900 K": 13}, "doping_at_that_power_factor_per_cm3": {"300 K": 1e+21, "600 K": 1e+21, "900 K": 1e+21}, "seebeck_coefficient_at_that_power_factor_microvolt_per_K": {"300 K": 151, "600 K": 228, "900 K": 276}, "gap_of_these_bands_eV": 4.89}, "ground_state": {"method": "r²SCAN", "program": "dft", "energy_above_hull_meV_per_atom": 0, "magnetic_order": "none"}, "notes_on_the_results": {"notes": ["The holes are so heavy that they may hop rather than move in bands, which the calculation assumes.", "The bands have a gap of 4.89 eV, against a gap of 4.89 eV without spin–orbit coupling.", "Within 0.3 eV of their top, the valence bands have maxima at Γ (one valley), at the zone-boundary point k = (0, 0, 1.5) (one valley, 0.10 eV lower), at the zone-boundary point k = (0, 0, 1.5) (one valley, 0.13 eV lower), at the zone-boundary point k = (0, 0, 1.5) (one valley, 0.16 eV lower) and further off at other points. Here k is in the reciprocal axes of the conventional cell. Valleys with a barrier of under 15 meV between them count as one.", "The highest power factor is sought among the dopings of 10¹⁷ to 10²¹ per cm³ that give the coefficient the carriers' own sign, and leave the Fermi level within 0.5 eV of the gap. At 600 and 900 K it is still rising at one of those limits."]}, "run_times": {"this_property": ["r²SCAN+SOC single point with band energies, 2 runs (13 atoms, 50 k-points): 11 s (bands at 28 k-points) and 18 s (bands at 57 k-points) on 16 vCPUs (Intel Xeon).", "BoltzTraP2, band interpolation and Boltzmann transport (13 atoms, 17 bands, 45 irreducible k-points): 6 s on 4 vCPUs (Intel Xeon).", "BoltzTraP2, band interpolation and search for valleys (13 atoms, 17 bands, 45 irreducible k-points): 4 s on 4 vCPUs (Intel Xeon).", "Together these used 8.4 vCPU-minutes."]}}